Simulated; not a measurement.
{"formula": "K2Ni2(SO4)3", "space_group": "P2_13", "property": "Bader charges", "method": {"name": "r²SCAN+U (U = 2.4 eV on Ni), with Bader's analysis of the density", "program": "our DFT code", "known_error": "In our tests on over 100 crystals, our DFT code's and VASP's mean charges of an element differed by 0.01 e in the median, and by about 0.3 e at most, in perchlorates, where our DFT code's match a calculation with all the electrons."}, "notes": ["A Bader charge is not an oxidation state: in a salt it's usually smaller, and in an alloy it also counts how the atoms share the space.", "Our own script averages the atoms' charges, and gives any maximum of the density on a bond between two like atoms of a non-metal or metalloid to those atoms.", "The remaining notes are on the crystal's structure and ground state.", "In our tests on oxides of divalent Mn or Ni, the gap in r²SCAN with a U was mostly too narrow, by up to 1.8 eV.", "r²SCAN+U can choose the wrong magnetic order, or give one to a crystal that really has none."], "caution": "The crystal's structure or ground state is in some doubt; see the notes after the results.", "structure": {"cell": {"a": 9.853}, "sites": [["K", "4a", 0.0499, 0.0499, 0.0499], ["K", "4a", 0.8151, 0.8151, 0.8151], ["Ni", "4a", 0.3358, 0.3358, 0.3358], ["Ni", "4a", 0.5938, 0.5938, 0.5938], ["S", "12b", 0.0207, 0.2175, 0.3774], ["O", "12b", 0.0049, 0.5547, 0.7562], ["O", "12b", -0.0003, 0.0757, 0.3308], ["O", "12b", 0.0357, 0.8101, 0.2256], ["O", "12b", 0.096, 0.8349, 0.7422]], "relaxed_in": "r²SCAN+U (U = 2.4 eV on Ni)", "starting_structure": "a measured one from the Crystallography Open Database"}, "values": {"mean_charges_e": {"K": 0.9, "Ni": 1.5, "S": 4.1, "O": -1.42}, "mean_basin_volumes_Å3": {"K": 19.3, "Ni": 8.8, "S": 3.4, "O": 14.4}}, "ground_state": {"method": "r²SCAN+U", "program": "our DFT code", "energy_above_hull_meV_per_atom": 0, "magnetic_order": "antiferromagnetic", "kind_of_order_is_decided_in_this_method": false}, "notes_on_the_results": {"notes": ["The remaining notes are on the crystal's structure and ground state.", "The magnetic order is undecided, since the lowest states are too close to rank with confidence."]}, "run_times": {"this_property": ["Our DFT code, r²SCAN+U single point with Bader charges (76 atoms, 54 k-points, spin-polarised): 11 min on 16 vCPUs (AMD EPYC)."]}}